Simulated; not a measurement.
{"material": "A free film of monoclinic (P2₁/c) HfO2 with (010) faces, 7 layers of cations thick, at its crystal's own lattice, bare", "series": ["A free film of HfO2 with faces that come from the fluorite cube's {100}, 7 layers of cations thick, at its crystal's own lattice, bare. What changes is the phase and its face.", "A free film of monoclinic (P2₁/c) HfO2 with (010) faces, at its crystal's own lattice, bare. What changes is the thickness.", "A free film of a compound in the phase monoclinic (P2₁/c) with (010) faces, 7 layers of cations thick, at its crystal's own lattice, bare. What changes is the compound."], "method": "Plane-wave PAW DFT in VASP 6.6.1, with static nuclei and a 600 eV cutoff, on a neutral periodic film of Hf14O28 with 14 Å of vacuum and a dipole correction. It was cut from the crystal's r²SCAN+rVV10 structure (indexed on a cell of 5.087, 5.183 and 5.249 Å at 90.0°, 99.3° and 90.0°), with a face of 5.087 × 5.249 Å at 80.7°. Energies are on a 2×2 k-mesh that is shifted off Γ. Levels are on a 2×2 one with Γ, which can miss a band's edge, and so are HSE06's energies, as differences from r²SCAN+rVV10's. One-shot HSE06 is HSE06's energy and levels on r²SCAN+rVV10's orbitals, without self-consistency. There is no vibrational energy, substrate or electrode. The learned potential PET-MAD, with an electrostatic term of ours, relaxed 163 arrangements of a face on 1 cut between the layers of cations, with the inside held, and then 10 whole films. It also relaxed 20 starts made from the forms that like films take at another thickness or strain, in a smaller cell or in a like compound. With steps from PET-MAD, r²SCAN+rVV10 relaxed 1 structure. No larger cell was searched, and no other phase unless this film or a like one fell into it. Every atom was free, with no symmetry. The other functionals' values are single points on that structure and on its crystal's. By our own marks, a film keeps its phase if at most a twentieth of its middle layers' bonds break, as few are new, and as vectors they lie within 0.42 Å of the crystal's on average. A bond that moves by over 1.2 Å counts as broken.", "known_errors": ["r²SCAN+rVV10's bare surface energies, as means over Wulff shapes, against 17 measured on oxides, nearly all by calorimetry on powders: 28% off on average (our mark is 25%), and 7 are too large in size; the changes between them are 79% off (mark 50%), and 37 of 49 go the right way. This missed our marks. The measurements disagree too: monoclinic ZrO2 has 3.45 J/m² by its heat of solution (Radha et al., 2009), and 1.93 by that of adsorbing water (Drazin and Castro, 2015).", "r²SCAN+rVV10's shifts of the outer atoms, against 18 from diffraction on TiO2, Al2O3, MgO and ZnO: 64% off on average (our mark is 40%), and 12 are too large in size; 16 of 18 have the right sign. This missed our marks.", "The crystals' ionisation energies in HSE06, one-shot or self-consistent, against 9 from photoemission on oxides and GaN: 7% off on average (our mark is 10%), and 3 are too large in size; the changes between them are 71% off (mark 50%), and 24 of 27 go the right way. This missed our marks.", "A search with twice the effort, from another seed, found a lower form, by over 0.02 J/m², in 0 of 40 bare films that keep their phase. The largest gain was 0.00 J/m², or 0% of their mean surface energy.", "The records give the forms so found, but a film with no such start may have missed as much.", "In PBEsol, Quantum ESPRESSO's energies for each area differ from VASP's by 1.1% on average, in 82 of our bare films.", "On average over the 348 of our bare HfO2 films that had both, one-shot HSE06 differs from self-consistent HSE06 by 0.3% in the energy for each area, +0.05 eV (+0.6%) in the ionisation energy and +0.13 eV (+2.5%) in the gap.", "Another code, our DFT code, with its own PAW files, puts the polar, antipolar and tetragonal crystals' r²SCAN+rVV10 energies over the monoclinic's within 2.1 meV per cation of VASP's, and within 3.5%."], "thickness_at_the_crystal's_density_nm": 1.81, "r²SCAN+rVV10_phase": "Of the 56 bonds that its middle has as cut, it has broken 2, and it has made 0 new. As vectors they lie 0.21 Å from the crystal's. The coordination there is 6.7. So it keeps its phase.", "energies": {"about": "The film's energy over that of its crystal, for the area of its two faces, so it's their mean.", "surface_energy_J_per_m2": {"r²SCAN+rVV10": 1.825, "r²SCAN": 1.594, "PBEsol": 1.505, "LDA": 1.758, "one-shot HSE06": 1.467, "HSE06": 1.465, "spread_as_percent_of_the_main_value": 20}, "the_compound's_usual_phase": "monoclinic (P2₁/c)", "the_film's_energy_over_that_phase's_crystal_meV_per_cation": {"r²SCAN+rVV10": 428.7, "r²SCAN": 374.4, "PBEsol": 353.6, "LDA": 412.9, "one-shot HSE06": 344.6, "HSE06": 344.2}}, "r²SCAN+rVV10_stress": {"about": "The film's stress beyond its crystal's, as the mean of its two faces. It's positive where a face would shrink, and x is along the cell's first axis.", "surface_stress_N_per_m": {"xx": 1.06, "yy": 5.18, "xy": 0.34}}, "levels_eV": {"the_top's_vacuum_over_the_bottom's": {"r²SCAN+rVV10": 0.0, "r²SCAN": 0.0, "PBEsol": 0.0, "LDA": 0.0, "HSE06": 0.0}, "about_the_edges": "Against the vacuum beside each face. The film's own edges are its last filled and first empty levels, wherever in the film they lie. The crystal's edges are those of the bulk, placed by the mean potential at the middle layers' cations, so they leave out surface states and confinement.", "the_film's_own_edges": {"r²SCAN+rVV10": {"top": {"ionisation_energy": 8.34, "electron_affinity": 3.99}, "bottom": {"ionisation_energy": 8.34, "electron_affinity": 3.99}, "gap": 4.35}, "one-shot HSE06": {"top": {"ionisation_energy": 9.09, "electron_affinity": 3.5}, "bottom": {"ionisation_energy": 9.09, "electron_affinity": 3.5}, "gap": 5.59}, "HSE06": {"top": {"ionisation_energy": 9.1, "electron_affinity": 3.61}, "bottom": {"ionisation_energy": 9.1, "electron_affinity": 3.61}, "gap": 5.49}}, "the_crystal's_edges": {"r²SCAN+rVV10": {"top": {"ionisation_energy": 8.27, "electron_affinity": 3.71}, "bottom": {"ionisation_energy": 8.27, "electron_affinity": 3.71}, "gap": 4.55}, "one-shot HSE06": {"top": {"ionisation_energy": 9.0, "electron_affinity": 3.25}, "bottom": {"ionisation_energy": 9.0, "electron_affinity": 3.25}, "gap": 5.75}, "HSE06": {"top": {"ionisation_energy": 9.02, "electron_affinity": 3.36}, "bottom": {"ionisation_energy": 9.02, "electron_affinity": 3.36}, "gap": 5.66}}}, "r²SCAN+rVV10_structure": {"about": "Coordinations are Hoppe's effective ones, with their weighted bond lengths. An anion's charge is Bader's, with its hydrogens'. A face's anions are those down to 1.2 Å under its outer layer of cations.", "space_group_within_0.05_A": "P-1", "its_cut_leaves_two_like_faces": true, "the_crystal": {"coordination": 6.8, "bond_A": 2.125, "bader_charge_e": 2.65, "anions": ["4 O on 3 cations at 2.08 Å, -1.30 e", "4 O on 4 cations at 2.19 Å, -1.35 e"]}, "layers_of_cations_from_the_top": {"coordination": [5.3, 6.5, 6.6, 6.8, 6.6, 6.5, 5.3], "bond_A": [2.078, 2.128, 2.122, 2.125, 2.122, 2.128, 2.078], "bader_charge_e": [2.61, 2.64, 2.65, 2.65, 2.65, 2.64, 2.61]}, "spacings_between_them_A": [2.381, 2.631, 2.583, 2.584, 2.631, 2.38], "their_changes_from_the_crystal's_percent": [-8.1, 1.5, -0.3, -0.3, 1.5, -8.1], "each_face's_anions_and_any_foreign_ones_inside": {"top": ["2 O on 2 cations at 1.98 Å, -1.24 e", "2 O on 4 cations at 2.21 Å, -1.37 e"], "bottom": ["2 O on 2 cations at 1.98 Å, -1.24 e", "2 O on 4 cations at 2.21 Å, -1.37 e"]}, "cell_A": [[5.087, 0.0, 0.0], [0.849, 5.18, 0.0], [0.0, 0.0, 31.3]], "fractional_positions": {"O": "0.4975 0.0093 0.7765; 0.9954 0.5138 0.7761; 0.9963 0.0076 0.7179; 0.4965 0.5131 0.7166; 0.4863 0.0171 0.6938; 0.0023 0.4911 0.6920; 0.8930 0.8939 0.6379; 0.4566 0.4824 0.6300; 0.3818 0.9658 0.6150; 0.9305 0.3591 0.6116; 0.0666 0.6614 0.5564; 0.5596 0.9814 0.5410; 0.5470 0.4805 0.5409; 0.0675 0.1594 0.5272; 0.9278 0.8423 0.4728; 0.4483 0.5211 0.4591; 0.4357 0.0203 0.4590; 0.9287 0.3403 0.4436; 0.0646 0.6425 0.3884; 0.6134 0.0359 0.3850; 0.5385 0.5193 0.3700; 0.1021 0.1079 0.3621; 0.9926 0.5108 0.3080; 0.5086 0.9848 0.3062; 0.4983 0.4889 0.2834; 0.9985 0.9943 0.2821; 0.9990 0.4881 0.2239; 0.4971 0.9927 0.2235", "Hf": "0.2466 0.2623 0.7427; 0.7439 0.7606 0.7426; 0.2468 0.7705 0.6671; 0.7526 0.2505 0.6661; 0.7139 0.7105 0.5891; 0.2713 0.2819 0.5759; 0.2748 0.7918 0.5073; 0.7205 0.2099 0.4927; 0.7239 0.7198 0.4241; 0.2813 0.2912 0.4109; 0.2424 0.7512 0.3339; 0.7482 0.2312 0.3329; 0.2507 0.2415 0.2574; 0.7480 0.7397 0.2572"}}, "run_times": ["a crystal's r²SCAN+rVV10 relaxation in VASP, with steps from PET-MAD, 3 runs (12 to 24 atoms): 415 to 482 s each on 16 vCPUs (AMD EPYC).", "a search of the faces with the learned potential PET-MAD, 2 runs (42 atoms): 88 to 218 s each on 16 vCPUs (Intel Xeon).", "a film's r²SCAN+rVV10 relaxation in VASP, with steps from PET-MAD (42 atoms): 463 s on 16 vCPUs (AMD EPYC).", "relaxations with the learned potential PET-MAD, 2 runs (42 atoms): 36 to 40 s each on 8 vCPUs (AMD EPYC).", "a film's single points in VASP, in r²SCAN+rVV10, r²SCAN, PBEsol and the LDA, with Bader's charges by critic2 (42 atoms): 656 s on 16 vCPUs (AMD EPYC).", "a film's one-shot HSE06 single point in VASP, after one in r²SCAN+rVV10 (42 atoms): 610 s on 16 vCPUs (Intel Xeon).", "a film's HSE06 single point in VASP, after one in r²SCAN+rVV10 (42 atoms): 2,315 s on 32 vCPUs (AMD EPYC).", "a crystal's single points in VASP, in r²SCAN+rVV10, r²SCAN, PBEsol and the LDA, with Bader's charges by critic2 (12 atoms): 205 s on 8 vCPUs (AMD EPYC).", "a crystal's one-shot HSE06 single point in VASP, after one in r²SCAN+rVV10, 2 runs (12 atoms): 109 to 135 s each on 8 vCPUs (AMD EPYC).", "a crystal's HSE06 single point in VASP, after one in r²SCAN+rVV10 (12 atoms): 406 s on 16 vCPUs (Intel Xeon).", "a crystal's single points in VASP, in r²SCAN+rVV10, r²SCAN, PBEsol and the LDA, with Bader's charges by critic2 (12 atoms): 176 s on 16 vCPUs (AMD EPYC).", "a crystal's HSE06 single point in VASP, after one in r²SCAN+rVV10 (12 atoms): 583 s on 32 vCPUs (AMD EPYC).", "a crystal's r²SCAN+rVV10 relaxation in VASP, with steps from PET-MAD, 6 runs (12 atoms): 264 to 519 s each on 8 vCPUs (AMD EPYC)."]}